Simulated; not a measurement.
{"formula": "Ti3CoAl3Si2", "space_group": "P-62m", "property": "plasma frequency and Fermi velocity", "method": {"name": "r²SCAN", "program": "The DFT code and BoltzTraP2 26.3.1", "known_error": "In our tests on 28 metals, its plasma frequencies missed the measured ones by 13% in the median and were mostly too high, most of all in the magnets Fe and FeSn, at 1.7 and 2.6 times the measured."}, "notes": ["BoltzTraP2 interpolated the bands from 351 irreducible k-points. The sums over the Fermi surface are at 300 K, without spin–orbit coupling. The plasma frequency is Drude's, unscreened. All electrons are taken to have one mean free path λ, which isn't calculated. Correlations that make electrons heavier are left out.", "These are the figures of the magnetic order that is given, and can change much with that order.", "The remaining notes are on the crystal's structure and ground state.", "r²SCAN puts the magnetic metals Cr, Fe and Co too low in energy beside many of their compounds, so one that has been made can seem unstable, most of all where that element is among its competing phases.", "r²SCAN can give a metal moments that are too large, or that the real one lacks, and can choose the wrong order."], "values": {"plasma_frequency_eV": 2.75, "rms_fermi_velocity_1e5_m_per_s": 2.96, "resistivity_times_mean_free_path_1e-16_ohm_m2": 21.2, "lowest_plasma_frequency_eV": 2.66, "highest_plasma_frequency_eV": 2.92, "resistivity_times_mean_free_path_along_best_axis_1e-16_ohm_m2": 15.5, "resistivity_times_mean_free_path_along_worst_axis_1e-16_ohm_m2": 25.9, "spin_polarisation_of_current_percent": -15}, "structure": {"cell": {"a": 6.426, "c": 3.662}, "sites": [["Ti", "3f", 0.4032, 0, 0], ["Co", "1a", 0, 0, 0], ["Al", "3g", 0.7572, 0, 0.5], ["Si", "2d", "1/3", "2/3", 0.5]], "relaxed_in": "r²SCAN", "starting_structure": "a calculated one from the Alexandria database"}, "ground_state": {"method": "r²SCAN", "program": "dft", "energy_above_hull_meV_per_atom": 79, "magnetic_order": "ferromagnetic"}, "notes_on_the_results": {"notes": ["The plasma frequency is 2.66 eV in the ab plane and 2.92 along c, with a root mean square of 2.75.", "The resistivity times λ is 25.9 × 10⁻¹⁶ Ω m² in the ab plane and 15.5 along c, with a harmonic mean of 21.2.", "The mean plasma frequency is 1.80 eV for the majority spin and 2.08 eV for the minority spin, which add in squares. In these sums the two spins have 0.29 and 0.19 states per eV and atom, with root-mean-square velocities of 2.51 and 3.52 × 10⁵ m/s. With one relaxation time, the current's spin polarisation is 15%, in favour of the minority spin."]}, "run_times": {"this_property": ["r²SCAN single point with band energies, 5 runs (9 atoms, 896 k-points, spin-polarised): from 16 s (bands at 351 k-points) to 52 s (bands at 320 k-points) on 16 vCPUs, summing to 2.6 min.", "BoltzTraP2, band interpolation and Boltzmann transport, 3 runs (9 atoms): from 4 s (10 bands, 70 irreducible k-points) to 8 s (11 bands, 351 irreducible k-points) on 4 vCPUs (AMD EPYC), summing to 17 s.", "Together these used 42 vCPU-minutes."]}}